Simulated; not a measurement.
{"property": "segregation of a dopant, solute or vacancy to a planar fault", "host": "Cu", "host_structure": "fcc", "fault": "intrinsic stacking fault on (1 1 1)", "guest": "Bi on a site of Cu", "series": ["Guests on sites of Cu at the intrinsic stacking fault on (1 1 1) in fcc Cu"], "definition": "A segregation energy is that of the cell with the guest at a site, less that with it at the reference, 11.4 Å from the fault's middle. A negative one means that the fault binds the guest.", "method": "r²SCAN, with plane waves and PAW, in a fixed periodic cell of 132 sites, in which the faults lie 23 Å apart and the guest 8.8 Å from its images. The learned potential PET-MAD, which knows no charge, relaxed 15 starts, with the guest or its neighbours pushed off each site. r²SCAN relaxed every atom, from each ideal site, keeping each start's symmetry. The plane waves faded out smoothly about a cutoff of 450 eV, with Gaussian smearing of 0.2 eV, and energies are taken to zero width. It was relaxed on 4×4×1 k-points, and its energy is on 7×7×2. The DFT code's search for lower electronic states ran on each final structure, on the coarser mesh, and included magnetic ones. PBEsol and RPBE repeated the main sites as single points on r²SCAN's structures, at 360 and 360 eV. The structures were scaled by 0.997 for PBEsol and 1.027 for RPBE, which brings the pure host to that functional's own volume. There is no spin–orbit coupling, and no vibration or temperature. Neighbours are listed out to 3.08 Å, or to 1.22 times the nearest one's distance if that is more.", "known_errors": "No segregation energy has been checked directly. The changes that they imply in an intrinsic fault's energy missed their check against four measured alloys of Cu and Ag, with 5 to 10% of solute: all fell, as measured, but the median error was 75% (8 mJ/m²), and the three of Cu fell too far. Wider or longer cells, or denser k-meshes, moved the energies of ten substitutional solutes in nonmagnetic elemental metals by 0.005 eV (5%) on average, and at most by 0.02. Larger cells weren't tried in compounds. A search with three times the starts and no symmetry changed one of 13 cases drawn at random, none of them an interstitial, by over 0.01 eV. That was Ni in TiN, by 0.06, which can leave its site in several directions. A metal's expansion is an estimate, corrected by the finer mesh's stress and a guessed stiffness, and can differ by 0.05 Å from its relaxed structure's.", "segregation_energy_on_the_site_nearest_the_fault's_middle_eV": {"r2SCAN": -0.131, "PBEsol": -0.136, "RPBE": -0.097}, "agreement": "The methods agree on the sign. They span 0.039, or 32% of their mean size.", "sites": [{"height_ang": -1.04, "segregation_energy_eV": {"r2SCAN": -0.131, "PBEsol": -0.136, "RPBE": -0.097}, "r2SCAN": {"without_the_guest": {"stacking": "hexagonal", "neighbours_ang": "9 Cu at 2.529, 3 Cu at 2.535", "bader_charge_e": 0.0}, "neighbours_ang": "6 Cu at 2.642, 6 Cu at 2.681", "move_off_the_site_ang": 0.0, "bader_charge_e": 0.14, "segregation_on_the_coarser_mesh_eV": -0.111}}, {"height_ang": -3.1, "segregation_energy_eV": {"r2SCAN": -0.058, "PBEsol": -0.061, "RPBE": -0.041}, "r2SCAN": {"without_the_guest": {"stacking": "cubic", "neighbours_ang": "12 Cu at 2.528", "bader_charge_e": 0.0}, "neighbours_ang": "6 Cu at 2.643, 6 Cu at 2.680", "move_off_the_site_ang": 0.0, "bader_charge_e": 0.14, "segregation_on_the_coarser_mesh_eV": -0.058}}, {"height_ang": -5.17, "segregation_energy_eV": {"r2SCAN": -0.006}, "r2SCAN": {"without_the_guest": {"stacking": "cubic", "neighbours_ang": "12 Cu at 2.528", "bader_charge_e": 0.0}, "neighbours_ang": "6 Cu at 2.643, 6 Cu at 2.681", "move_off_the_site_ang": 0.0, "bader_charge_e": 0.14, "segregation_on_the_coarser_mesh_eV": -0.017}}, {"height_ang": -9.3, "segregation_energy_eV": {"r2SCAN": 0.001}, "r2SCAN": {"without_the_guest": {"stacking": "cubic", "neighbours_ang": "12 Cu at 2.528", "bader_charge_e": 0.0}, "neighbours_ang": "6 Cu at 2.643, 6 Cu at 2.681", "move_off_the_site_ang": 0.0, "bader_charge_e": 0.14, "segregation_on_the_coarser_mesh_eV": 0.0}}, {"height_ang": 11.36, "role": "the reference", "stands_at_eV": 0.0, "r2SCAN": {"without_the_guest": {"stacking": "cubic", "neighbours_ang": "12 Cu at 2.528", "bader_charge_e": 0.0}, "neighbours_ang": "6 Cu at 2.643, 6 Cu at 2.681", "move_off_the_site_ang": 0.0, "bader_charge_e": 0.14}}], "change_in_the_fault's_energy_for_each_percent_of_those_sites_mJ_per_m2": {"about": "It's an estimate for dilute guests spread at random, with no segregation. One part sums the energies on the 6 atomic planes of Cu nearest the fault, and is uncertain by about 0.9, from the reference alone. The other is from the fault's own stress, as each per cent changes the lattice by +0.476%, taken as alike along all axes.", "r2SCAN": -9.7, "its_parts": {"from_the_sites": -11.2, "from_the_lattice": 1.6}}, "relaxation_volume_at_the_reference_from_the_cell's_pressure_r2SCAN_ang3": 16.3, "clean_fault_r2SCAN": {"energy_mJ_per_m2": 50.4, "expansion_along_the_normal_ang": 0.01, "volume_for_each_site_ang3": 11.43}, "perfect_crystal_r2SCAN": {"space_group": "Fm-3m (225)", "unstrained_cell_to_which_the_indices_refer": {"a_ang": 3.576, "b_ang": 3.576, "c_ang": 3.576, "alpha": 90.0, "beta": 90.0, "gamma": 90.0}, "bulk_modulus_at_fixed_shape_and_sites_GPa": 162}, "structures_r2SCAN": {"about": "The atoms are those nearest the guest, in Å from it, with z along the fault's normal.", "cell_ang": [[7.585, -4.379, 0.0], [0.0, 8.759, 0.0], [0.0, 0.0, 22.719]], "at_a_height_of_-1.04_ang": ["Bi 0.000 0.000 0.000", "Cu 1.331 2.283 0.001", "Cu 2.642 0.012 0.001", "Cu -1.311 -2.294 0.001", "Cu 1.311 -2.294 0.001", "Cu -2.642 0.012 0.001", "Cu -1.331 2.283 0.001", "Cu 1.325 0.765 -2.201", "Cu 1.325 0.765 2.201", "Cu 0.000 -1.530 -2.201", "Cu 0.000 -1.530 2.201", "Cu -1.325 0.765 -2.201", "Cu -1.325 0.765 2.201", "Cu -2.524 -1.457 -2.093", "Cu 2.524 -1.457 -2.093", "Cu 0.000 2.914 -2.093", "Cu -2.526 -1.458 2.104", "Cu 2.526 -1.458 2.104", "Cu 0.000 2.917 2.104", "Cu 0.000 0.000 4.195", "Cu -3.783 -2.184 0.002", "Cu 0.000 4.368 0.002", "Cu 3.783 -2.184 0.002", "Cu 1.262 -3.674 -2.097", "Cu -2.551 2.930 -2.097", "Cu 1.265 -3.672 2.106", "Cu -2.547 2.931 2.106", "Cu -1.266 -0.731 -4.194", "Cu 0.000 1.462 -4.194", "Cu 1.266 -0.731 -4.194"], "at_the_reference": ["Bi 0.000 0.000 0.000", "Cu 1.321 2.289 0.000", "Cu 2.643 0.000 0.000", "Cu -1.321 -2.289 0.000", "Cu 1.321 -2.289 0.000", "Cu -2.643 0.000 0.000", "Cu -1.321 2.289 0.000", "Cu 1.325 0.765 -2.202", "Cu -1.325 -0.765 2.202", "Cu 1.325 -0.765 2.202", "Cu 0.000 -1.530 -2.202", "Cu 0.000 1.530 2.202", "Cu -1.325 0.765 -2.202", "Cu 2.526 1.458 2.095", "Cu -2.526 -1.458 -2.095", "Cu 0.000 -2.917 2.095", "Cu 2.526 -1.458 -2.095", "Cu -2.526 1.458 2.095", "Cu 0.000 2.917 -2.095", "Cu 3.793 2.190 0.000", "Cu 0.000 4.379 0.000", "Cu 3.793 -2.190 0.000", "Cu 2.548 -2.930 2.095", "Cu 1.263 -3.672 -2.095", "Cu -1.263 3.672 2.095", "Cu -2.548 2.930 -2.095", "Cu 1.266 0.731 4.195", "Cu -1.266 -0.731 -4.195", "Cu 0.000 -1.462 4.195", "Cu 1.266 -0.731 -4.195"]}, "run_times": ["r²SCAN relaxation of the perfect crystal, in the DFT code (1 atoms): 12 s on 8 vCPUs (AMD EPYC).", "r²SCAN relaxation of a fault, with single points of it and of the perfect crystal, in the DFT code (11 atoms): 221 s on 16 vCPUs (AMD EPYC).", "a search of a guest's sites and forms on the learned potential PET-MAD (132 atoms): 96 s on 16 vCPUs (AMD EPYC).", "r²SCAN runs of the wide cell without a guest, in the DFT code, 2 runs (132 atoms): 48 to 160 s each on 16 vCPUs (AMD EPYC).", "r²SCAN relaxation and single point of a guest at one site, in the DFT code, 5 runs (132 atoms): 612 to 1,103 s each on 16 vCPUs (AMD EPYC).", "PBEsol search for the perfect crystal's volume, in the DFT code (1 atoms): 4 s on 8 vCPUs (AMD EPYC).", "PBEsol single points on r²SCAN's structures, in the DFT code, 3 runs (132 atoms): 300 to 468 s each on 16 vCPUs (AMD EPYC).", "RPBE search for the perfect crystal's volume, in the DFT code (1 atoms): 6 s on 8 vCPUs (AMD EPYC).", "RPBE single points on r²SCAN's structures, in the DFT code, 3 runs (132 atoms): 227 to 562 s each on 16 vCPUs (AMD EPYC)."]}